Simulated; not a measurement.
{"formula": "BaY2CrN4", "space_group": "Cmcm", "property": "relaxed structure and formation energy", "method": {"name": "r²SCAN", "program": "dft", "known_error": "On magnetic metals in our tests, it missed measured formation enthalpies by 0.08 eV per atom and volumes by 2% on average. Its competing phases and elements may have used any of our builds. Put on one zero, their energies agreed within 0.13 meV per atom in nine of ten, but about one magnetic run in fifty ended in another state."}, "notes": ["A learned potential took the relaxation's first steps, and DFT finished it. No distortion of lower symmetry was looked for, except any that an order of spins or orbitals brings, so the crystal may be unstable against one.", "The hull is built from a list of measured and predicted phases of these elements, in the same method. Most of those were relaxed by a learned potential and then loosely by DFT, which in a few left the potential's cell as it was.", "In our tests the cohesive energies of 22 transition metals missed by 0.4 eV per atom on average, and a compound carries its elements' errors in proportion.", "The states at the Fermi level are averaged over about 0.1 eV.", "A label such as N1 counts that element's sites, in the structure's order.", "Our list of phases has no other structure of this formula, so none was compared.", "r²SCAN can give a metal moments that are too large, or that the real one lacks, and can choose the wrong order."], "caution": "Some of these results are doubtful; see the notes after them.", "structure": {"cell": {"a": 3.456, "b": 12.15, "c": 11.724}, "sites": [["Ba", "4c", 0, 0.0896, 0.25], ["Y", "8f", 0, 0.3695, 0.0414], ["Cr", "4c", 0, 0.8217, 0.25], ["N", "4a", 0, 0, 0], ["N", "4c", 0, 0.3954, 0.25], ["N", "8f", 0, 0.256, 0.62]], "relaxed_in": "r²SCAN", "before_relaxation": {"source": "a calculated one from the Alexandria database", "space_group": "Cmcm", "cell": {"a": 3.475, "b": 12.246, "c": 11.77}, "sites": [["Ba", "4c", 0, 0.0867, 0.25], ["Y", "8f", 0, 0.3697, 0.042], ["Cr", "4c", 0, 0.8199, 0.25], ["N", "4a", 0, 0, 0], ["N", "4c", 0, 0.3941, 0.25], ["N", "8f", 0, 0.2561, 0.6199]]}}, "values": {"formation_energy_eV_per_atom": -1.386, "energy_above_hull_meV_per_atom": 94, "cohesive_energy_eV_per_atom": 5.5, "band_gap_eV": 0.0, "states_at_fermi_level_per_eV_per_atom": 0.19, "unenhanced_sommerfeld_coefficient_mJ_per_K2_per_mol_of_atoms": 0.46, "density_g_per_cm3": 5.71, "volume_Å3_per_atom": 15.38, "magnetic_order": "antiferromagnetic", "kind_of_order_is_decided_in_this_method": true, "net_moment_μB_per_formula_unit": 0.0, "dimensions_of_bonding": 3, "is_polar": false, "nearest_neighbours_Å": {"Cr–N": 1.79, "Y–N": 2.34, "Ba–N": 2.92}, "neighbours": {"Ba": "8 N (2 at 2.92, 4 at 2.97 and 2 at 3.13 Å) [1 more N at 3.72 Å]", "Y": "6 N at 2.34 to 2.48 Å, 2 Cr at 3.05 Å and 5 Y (1 at 3.32, 2 at 3.46 and 2 at 3.52 Å) [YN₆ octahedron, angles 73 to 103°]", "Cr": "4 N (2 at 1.79 and 2 at 1.95 Å) and 4 Y at 3.05 Å [CrN₄ tetrahedron, angles 104 to 125°]", "N1": "4 Y at 2.39 Å and 2 Ba at 3.13 Å", "N2": "2 Cr at 1.95 Å (125° apart), 2 Y at 2.47 Å and 2 Ba at 2.92 Å", "N3": "1 Cr at 1.79 Å, 3 Y (1 at 2.34 and 2 at 2.48 Å) and 2 Ba at 2.97 Å"}, "shortest_distances_of_other_pairs_Å": {"Ba–Cr": 3.26, "Ba–Ba": 3.46, "Cr–Cr": 3.46, "Ba–Y": 3.86}, "lowest_mixture_of_other_formulas": [{"formula": "YN", "space_group": "Fm-3m", "share_of_atoms": 0.5, "formation_energy_eV_per_atom": -1.959, "structure_is_from": "the Materials Project"}, {"formula": "Ba2CrN3", "space_group": "P-1", "share_of_atoms": 0.375, "formation_energy_eV_per_atom": -1.045, "structure_is_by_analogy": true}, {"formula": "CrN", "space_group": "Fm-3m", "share_of_atoms": 0.125, "formation_energy_eV_per_atom": -0.862, "structure_is_from": "the Materials Project"}], "energy_above_that_mixture_meV_per_atom": 94}, "notes_on_the_results": {"notes": ["Through its 8 N, Ba shares faces with 2 Ba, edges with 10 Y and 3 Cr, and corners with 2 Ba, 4 Y and 2 Cr. Through its 6 N, Y shares edges with 5 Ba, 5 Y and 2 Cr, and corners with 2 Ba, 3 Y (Y–N–Y 165 to 180°) and 1 Cr. Through its 4 N, Cr shares edges with 3 Ba and 4 Y, and corners with 2 Ba, 2 Y and 2 Cr (Cr–N–Cr 125°).", "The formation energy is relative to bcc Ba, hcp Y (ferromagnetic in r²SCAN, unlike the real metal; the moments lower that metal by about 40 meV per Y atom), antiferromagnetic bcc Cr and N₂ molecules.", "It has no gap, as the valence and conduction bands overlap, by at least 0.47 eV.", "Its bands, in r²SCAN, touch or overlap only slightly, and that functional can close a real gap."]}, "run_times": {"relaxation_and_ground_state": ["The learned potential PET-OMat, first guess at the structure, which DFT may not use (16 atoms): 7 s on 4 vCPUs (AMD EPYC).", "r²SCAN single point, 2 runs (16 atoms): 18 s (48 k-points, spin-polarised) and 18 s (192 k-points, light settings) on 4 vCPUs (AMD EPYC).", "r²SCAN single point, 20 runs (spin-polarised): from 11 s (16 atoms, 192 k-points, light settings) to 63 s (64 atoms, 48 k-points, light settings) on 16 vCPUs, summing to 11 min.", "r²SCAN relaxation, 2 runs (spin-polarised, 6 steps): 20 s (16 atoms, 180 k-points) and 32 s (32 atoms, 108 k-points) on 16 vCPUs (AMD EPYC).", "r²SCAN single point with band energies, 2 runs (32 atoms, 240 k-points, spin-polarised): 48 s (bands at 18 k-points) and 1.8 min (bands at 107 k-points) on 16 vCPUs.", "Together these used 3.9 vCPU-hours."]}}